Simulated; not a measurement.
{"formula": "Ba2NiAs2", "space_group": "C2/m", "property": "orbital make-up of the electronic states", "method": {"name": "r²SCAN+rVV10, with Löwdin's projections of the states", "program": "our DFT code", "known_error": "In our tests on 61 crystals, our DFT code and VASP agreed within 0.05 eV on a centre and 1 point on a share nine times in ten, but another choice of orbitals often changes a share by 10 to 60% of itself, and typically moves a centre by 0.1 eV, or by 0.3 for an early metal's d and 0.7 for a metal's p."}, "notes": ["Our DFT code projects the states on free atoms' orbitals, made orthogonal by Löwdin's method, and our own script averages over energy, so counts and shares are approximate.", "A shell's centre is the mean energy of the middle 80% of its filled states, over all its element's atoms, and its marks are the means around their 10% and 90% points. Its count includes its share of the bonds, so a formally empty shell has one too.", "Energies are from the Fermi level, and states are counted down to −12 eV, or −17 for Ba 5p, As 4s and As 4p. A shell may have gaps between its marks, so its centre is a mean and needn't be a level. Weight in a distant band can pull a mark far out, and the centre too.", "Densities of states are of both spins, and are converged to about 5%, except beside narrow peaks and in dips. Those at the Fermi level are averaged over about 0.1 eV, so beside a steep edge they take in its tail.", "The rest of the states lies in shells that aren't named, such as most elements' outer s, or in no orbital, as between the atoms. Most metals' empty p shells aren't projected on, so their neighbours' counts and shares take in part of that weight.", "The empty d shell of Ba is projected on for the shares, and not for the counts.", "The d shell of Ba is wide enough to take in part of the neighbours' states, so its weight at the Fermi level can be too high.", "These states are calculated without spin–orbit coupling, which would split Ba 5p."], "structure": {"cell": {"a": 11.971, "b": 4.167, "c": 11.41, "beta": 107.35}, "sites": [["Ba", "4i", 0.087, 0, 0.4022], ["Ba", "4i", 0.3075, 0, 0.8662], ["Ni", "4i", 0.4282, 0, 0.1795], ["As", "4i", 0.0401, 0, 0.9018], ["As", "4i", 0.3523, 0, 0.3441]], "relaxed_in": "r²SCAN+rVV10", "starting_structure": "a calculated one from the Alexandria database"}, "values": {"filled_shells": {"Ba 5p": {"electrons_per_atom": 6.0, "centre_eV": -13.42, "lower_mark_eV": -14.1, "upper_mark_eV": -12.5}, "Ni 3d": {"electrons_per_atom": 9.0, "centre_eV": -1.4, "lower_mark_eV": -2.7, "upper_mark_eV": -0.4}, "As 4s": {"electrons_per_atom": 1.8, "centre_eV": -10.17, "lower_mark_eV": -12.3, "upper_mark_eV": -8.5}, "As 4p": {"electrons_per_atom": 4.4, "centre_eV": -2.25, "lower_mark_eV": -4.5, "upper_mark_eV": -0.5}}, "states_at_the_fermi_level_per_eV_per_atom": 0.63, "mean_states_per_eV_per_atom_in_ranges_from_the_fermi_level": {"−1.5 to 0 eV": 1.25, "−0.3 to 0 eV": 0.76, "0 to 0.3 eV": 0.31, "0 to 1.5 eV": 0.37}, "shares_at_the_fermi_level_percent": {"Ni 3d": 45, "As 4p": 34, "Ba 5d": 16, "As 4s": 1, "the rest": 5}, "states_at_the_fermi_level_per_eV_per_atom_of_its_element": {"Ba 5d": 0.25, "Ni 3d": 1.4, "As 4s": 0.015, "As 4p": 0.53}}, "ground_state": {"method": "r²SCAN+rVV10", "program": "our DFT code", "energy_above_hull_meV_per_atom": 85, "magnetic_order": "none"}, "notes_on_the_results": {"notes": ["Within 1.5 eV of the Fermi level the density of states, per eV and atom and averaged over about 0.1 eV, is highest (2.28) at −1.20 eV. It stays above half of that from −1.38 to −0.88 eV. Within 1.5 eV of the Fermi level it is lowest (0.19) at +0.30 eV."]}, "run_times": {"this_property": ["Our DFT code, r²SCAN+rVV10 single point with density of states, 4 runs (10 atoms, 17×17×17 k-mesh for the density of states, spin-polarised): from 6.0 min (9×9×9 k-mesh) to 18 min (14×14×14 k-mesh) on 16 vCPUs (AMD EPYC), summing to 47 min.", "Of these, the runs added for the analysis of the shells (methods run: r²SCAN+rVV10) used 6.3 vCPU-hours.", "Of these, the runs added for the analysis of the Fermi level (methods run: r²SCAN+rVV10) used 6.3 vCPU-hours.", "A calculation may also rest on runs that weren't added for it."]}}